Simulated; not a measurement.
{"formula": "Ba5SrO6", "space_group": "C2/m", "property": "point defect", "of": {"defect": "O vacancy", "site": ["O", "8j", 0.2415, 0.3398, 0.7439]}, "method": {"name": "HSE06 supercell at one k-point, with the atoms held where r²SCAN left them after a search in PBEsol, and corrected for its size", "program": "VASP 6.6.1, with our DFT code for the band gap and the permittivities, and pydefect 0.10.1 for the correction", "known_error": "Seven anion vacancies' levels were 0.5 eV from measured ones on average."}, "notes": ["The remaining notes are on the crystal's structure and ground state.", "The gap in r²SCAN is typically 20 to 30% too narrow, by our tests."], "caution": "Some of these results are doubtful; see the notes after them.", "structure": {"cell": {"a": 6.717, "b": 11.636, "c": 6.706, "beta": 109.49}, "sites": [["Ba", "2a", 0, 0, 0], ["Ba", "4g", 0, 0.3355, 0], ["Ba", "4h", 0, 0.1672, 0.5], ["Sr", "2d", 0, 0.5, 0.5], ["O", "4i", 0.2611, 0, 0.7452], ["O", "8j", 0.2415, 0.3398, 0.7439]], "relaxed_in": "r²SCAN", "starting_structure": "a calculated one from the Alexandria database"}, "values": {"host_band_gap_eV": 3.48, "stable_charges": [2, 1, 0], "further_charges_may_be_stable": true, "transition_levels": [{"charges": "+2/+1", "above_valence_band_eV": 2.41, "below_conduction_band_eV": 1.07}, {"charges": "+1/0", "above_valence_band_eV": null, "below_conduction_band_eV": null}]}, "ground_state": {"method": "r²SCAN", "program": "our DFT code", "energy_above_hull_meV_per_atom": 13, "magnetic_order": "none"}, "notes_on_the_results": {"notes": ["Charges from +2 to 0 were calculated, in a supercell of 48 atoms whose images lie 10.3 Å apart. There, at one mean-value k-point, away from Γ, VASP relaxed six defect structures with PBEsol, and then, with r²SCAN, the best at each charge that the defect held. A relaxation stops, often at its first step in the second functional, once it is predicted to gain under 4 meV more in the first or 8 meV in the second, and that gain is counted. One that runs out of steps may have up to 50 meV left. The size correction (after Kumagai and Oba) uses a static permittivity of 47 to 50 by axis. Of two sites it is on the one that is lowest at a charge of +2, by 0.11 eV in PBEsol. Its other charges were started only there, and on another site its levels may differ.", "VASP then ran HSE06 on three of the defect's structures and on the perfect cell, with the atoms held. Those are the states that were stable in r²SCAN or might become so, and the hybrid hasn't tested any other charge. The valence-band top is the perfect cell's highest level, moved by r²SCAN's step from its k-point to the true top, and the gap of 3.5 eV is HSE06's by our DFT code.", "As the Fermi level rises through the gap, the defect's charge goes from +2 to +1, then 0. (+2/+1) lies 2.41 eV above the valence-band top and 1.07 eV below the conduction-band bottom. (+1/0) isn't settled: at a charge of 0, a further electron may well be held like the one before it, but this method can't show by how much. It isn't known whether the defect can turn negative.", "Counting from the valence-band top, the study from r²SCAN's energies, in the same gap, has (+2/+1) at 2.49 eV; (+1/0) not settled.", "At a charge of +2, its nearest Sr (at first 2.65 Å away) moves about 0.25 Å outwards, and its 5 nearest Ba (at first 2.73 to 2.85 Å away) move about 0.15 Å outwards. At a charge of +1, with one unpaired electron and 76% of the atoms' spin on five Ba and one Sr, its nearest Sr (at first 2.65 Å away) moves about 0.15 Å outwards, and its 5 nearest Ba (at first 2.73 to 2.85 Å away) move about 0.1 Å outwards.", "These further numbers aren't settled. By HSE06's own states, at +2, +1 and 0, (+1/0) lies 0.18 eV inside the conduction band.", "HSE06 often makes so wide a gap too narrow, by a few tenths of an eV or, in the widest, by over 2 eV, so levels may lie further from one edge or both than is given, and one just inside the true gap may be missed."]}, "run_times": {"this_property": ["Our DFT code, r²SCAN single point (12 atoms, 36 k-points): 8 s on 4 vCPUs (Intel Xeon 6975P-C).", "Our DFT code, HSE06 single point with band energies (12 atoms, 36 k-points, bands at 1 k-point): 40 s on 16 vCPUs (AMD EPYC).", "Our DFT code, r²SCAN single point with band energies (12 atoms, 100 k-points, bands at 4 k-points): 15 s on 4 vCPUs (Intel Xeon Platinum 8124M).", "Our DFT code, r²SCAN DFPT Γ-point phonons, permittivity and Born charges with their ground state (12 atoms, 4×4×4 k-mesh, further k-points of its own for the field's response): 95 s on 4 vCPUs (Intel Xeon 6975P-C).", "pydefect, finite-size charge corrections, 8 runs: 2 s each on 4 vCPUs (AMD EPYC), summing to 16 s.", "Its runs, timed or not, include those on the perfect crystal, and the semilocal search for the defect's structures."]}}